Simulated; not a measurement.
{"formula": "RbKTiCl6", "space_group": "P312", "property": "refractive index and optical absorption", "method": {"name": "r²SCAN+rVV10 by independent particles, moved to HSE06's gap, without excitons, local fields, phonons or spin–orbit coupling", "program": "dft", "known_error": "In our tests on 54 crystals with direct gaps over 1.2 eV, it missed the refractive index measured below the gap by 3% on average, while Abbe numbers were about a quarter too high, and absorption near the edge was often only half the measured."}, "notes": ["The onsets share the error of HSE06's gap. We have no test on such crystals, and in our tests on other compounds of early transition metals HSE06 was usually wider than the measured gap, mostly an edge of absorption, by 0.4 to 1.0 eV.", "The remaining notes are on the crystal's structure and ground state.", "The gap of a halide in r²SCAN+rVV10 is typically 25 to 35% too narrow, by our tests."], "values": {"refractive_index_at_long_wavelengths": 1.74, "electronic_permittivity": 3.03, "refractive_index_at_589_nm": 1.81, "refractive_index_at_589_nm_by_polarisation": {"across c": 1.8, "along c": 1.82}, "birefringence_at_long_wavelengths": 0.006, "birefringence_at_589_nm": 0.015, "abbe_number": 13, "onset_of_direct_absorption_at_1_per_μm_eV": 3.7, "onset_above_band_gap_eV": 0.02, "onset_of_direct_absorption_at_10_per_μm_eV": 3.73, "direct_absorption_at_589_nm_per_μm": 0, "efficiency_of_an_ideal_solar_cell_0.5_μm_thick_by_direct_absorption_percent": 0.5}, "structure": {"cell": {"a": 7.332, "c": 6.179}, "sites": [["Rb", "1a", 0, 0, 0], ["K", "1d", "1/3", "2/3", 0.5], ["Ti", "1f", "2/3", "1/3", 0.5], ["Cl", "6l", 0.4069, 0.0711, 0.7212]], "relaxed_in": "r²SCAN+rVV10", "starting_structure": "a calculated one from the Alexandria database"}, "ground_state": {"method": "r²SCAN+rVV10", "program": "dft", "energy_above_hull_meV_per_atom": 93, "magnetic_order": "none"}, "notes_on_the_results": {"notes": ["Every transition is moved up by 1.05 eV, which makes the least direct gap 3.70 eV, as in HSE06. The band gap in HSE06 is 3.68 eV, and without phonons nothing is absorbed between the two.", "The transition across r²SCAN+rVV10's least direct gap, at Γ, is weak: its Kane energy 2|p|²/m is 0.13 eV, as a mean over polarisations (0.00 across c and 0.40 along c). The first transition at that point whose mean Kane energy is 1 eV or more lies 2.13 eV higher. But absorption is strong just above that gap, so the transition across the least direct gap doesn't describe the edge.", "The polarisations' onsets lie close together: their spread, from where one reaches 1 per μm to where all do, is 0.01 eV.", "Up to 11 eV, the mean ε₂, smoothed by 0.1 eV, has peaks of 5.8 at 4.3 eV, 3.5 at 6.0 eV and 6.3 at 7.5 eV."]}, "run_times": {"this_property": ["HSE06 single point with band energies (9 atoms, 4×4×4 k-mesh, bands at 2 k-points): 37 s on 16 vCPUs (Intel Xeon).", "r²SCAN+rVV10 single point with independent-particle optics (9 atoms, 80 k-points, 92 bands, k·p interpolation between the k-points): 68 s on 4 vCPUs (Intel Xeon).", "r²SCAN+rVV10 single point with independent-particle optics (9 atoms, 80 k-points, 1 k-point for the optics, 26 empty bands): 45 s on 4 vCPUs (Intel Xeon).", "Together these used 17 vCPU-minutes."]}}